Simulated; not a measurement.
{"formula": "Zr2Mo4Ga3C3", "space_group": "C2/c", "property": "orbital make-up of the electronic states", "method": {"name": "r²SCAN, with Löwdin's projections of the states", "program": "our DFT code", "known_error": "In our tests on 61 crystals, our DFT code and VASP agreed within 0.05 eV on a centre and 1 point on a share nine times in ten, but another choice of orbitals often changes a share by 10 to 60% of itself, and typically moves a centre by 0.1 eV, or by 0.3 for an early metal's d and 0.7 for a metal's p."}, "notes": ["Our DFT code projects the states on free atoms' orbitals, made orthogonal by Löwdin's method, and our own script averages over energy, so counts and shares are approximate.", "A shell's centre is the mean energy of the middle 80% of its filled states, over all its element's atoms, and its marks are the means around their 10% and 90% points. Its count includes its share of the bonds, so a formally empty shell has one too.", "Energies are from the Fermi level, and states are counted down to −17 eV. A shell may have gaps between its marks, so its centre is a mean and needn't be a level. Weight in a distant band can pull a mark far out, and the centre too.", "Densities of states are of both spins, and are converged to about 5%, except beside narrow peaks and in dips. Those at the Fermi level are averaged over about 0.1 eV, so beside a steep edge they take in its tail.", "The rest of the states lies in shells that aren't named, such as most elements' outer s, or in no orbital, as between the atoms. Most metals' empty p shells aren't projected on, so their neighbours' counts and shares take in part of that weight."], "structure": {"cell": {"a": 9.376, "b": 5.434, "c": 13.683, "beta": 103.81}, "sites": [["Zr", "8f", 0.0442, 0.0822, 0.8896], ["Mo", "8f", 0.1106, 0.4136, 0.0794], ["Mo", "8f", 0.224, 0.4192, 0.4206], ["Ga", "4e", 0, 0.4574, 0.25], ["Ga", "8f", 0.228, 0.1415, 0.2498], ["C", "4c", 0.25, 0.25, 0], ["C", "8f", 0.0823, 0.2456, 0.5001]], "relaxed_in": "r²SCAN", "starting_structure": "a calculated one from the Open Quantum Materials Database"}, "values": {"filled_shells": {"Zr 4d": {"electrons_per_atom": 2.9, "centre_eV": -3.07, "lower_mark_eV": null, "upper_mark_eV": -0.6}, "Mo 4d": {"electrons_per_atom": 5.1, "centre_eV": -3.43, "lower_mark_eV": -7.7, "upper_mark_eV": -0.6}, "Ga 4s": {"electrons_per_atom": 1.0, "centre_eV": -7.18, "lower_mark_eV": -9.7, "upper_mark_eV": -3.6}, "Ga 4p": {"electrons_per_atom": 2.3, "centre_eV": -3.57, "lower_mark_eV": null, "upper_mark_eV": -1.2}, "C 2p": {"electrons_per_atom": 3.1, "centre_eV": -5.01, "lower_mark_eV": -6.3, "upper_mark_eV": -2.9}}, "states_at_the_fermi_level_per_eV_per_atom": 0.47, "mean_states_per_eV_per_atom_in_ranges_from_the_fermi_level": {"−1.5 to 0 eV": 0.44, "−0.3 to 0 eV": 0.45, "0 to 0.3 eV": 0.53, "0 to 1.5 eV": 0.49}, "shares_at_the_fermi_level_percent": {"Mo 4d": 65, "Zr 4d": 16, "Ga 4p": 8, "C 2p": 6, "Ga 4s": 1, "the rest": 4}, "states_at_the_fermi_level_per_eV_per_atom_of_its_element": {"Zr 4d": 0.45, "Mo 4d": 0.92, "Ga 4s": 0.025, "Ga 4p": 0.15, "C 2p": 0.12}}, "ground_state": {"method": "r²SCAN", "program": "our DFT code", "energy_above_hull_meV_per_atom": 0, "magnetic_order": "none"}, "notes_on_the_results": {"notes": ["Part of Zr 4d lies far down, among the s bands, which pull its lower mark down to −8.1 eV, so that isn't given as a value.", "Part of Ga 4p lies far down, among the s bands, which pull its lower mark down to −8.0 eV, so that isn't given as a value.", "Within 1.5 eV of the Fermi level the density of states, per eV and atom and averaged over about 0.1 eV, is highest (0.68) at −1.05 eV. Within 1.5 eV of the Fermi level it is lowest (0.25) at −1.35 eV."]}, "run_times": {"this_property": ["Our DFT code, r²SCAN single point with density of states (24 atoms, 8×8×8 k-mesh, 14×14×14 k-mesh for the density of states): 5.2 min on 16 vCPUs (AMD EPYC)."]}}